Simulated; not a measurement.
{"formula": "Na3Sr2US6", "space_group": "C2/m", "property": "effective masses", "method": {"name": "r²SCAN+rVV10 without spin–orbit coupling or phonons, as the bare bands' conductivity masses, averaged over each edge's carriers at 300 K", "program": "The DFT code and BoltzTraP2 26.3.1"}, "notes": ["A carrier's mass is the harmonic mean over directions.", "The distance to the next band is the least at one k-point, among the states within 0.1 eV of the edge.", "The moments are held in their order, which a real crystal may have lost at 300 K. Another order, even of nearly the same energy, can halve or double a heavy mass.", "Values are capped at 50 mₑ. A heavier mass is only rough, and the interpolation's noise can make it far too light.", "In reality an actinide's 5f bands are much changed by spin–orbit coupling and by correlation, which are left out, so the figures for any edge that is made of them are only a rough guide.", "The remaining notes are on the crystal's structure and ground state.", "A partly filled 5f shell has several states in r²SCAN, and a calculation can end in one that is up to 0.1 eV per atom above the lowest, with another gap and another ranking of the magnetic orders.", "The ground state's moments on uranium are the spins alone, without the orbital moments that spin–orbit coupling brings. The real moments on uranium, and their order, may be quite different, or they may vanish.", "r²SCAN puts the filled 5f levels of uranium too high and the empty ones too low, so the real gap may be much wider than r²SCAN's.", "With spin–orbit coupling a gap in r²SCAN+rVV10 is usually too narrow, so it needn't be nearer the real one than the gap without.", "r²SCAN+rVV10 can choose the wrong magnetic order, or give one to a crystal that really has none."], "caution": "Some of these results are doubtful; see the notes after them.", "structure": {"cell": {"a": 7.184, "b": 12.439, "c": 6.955, "beta": 110.47}, "sites": [["Na", "2a", 0, 0, 0], ["Na", "4g", 0, 0.3334, 0], ["Sr", "4h", 0, 0.167, 0.5], ["U", "2d", 0, 0.5, 0.5], ["S", "4i", 0.2775, 0, 0.7299], ["S", "8j", 0.2305, 0.3491, 0.7379]], "relaxed_in": "r²SCAN+rVV10", "starting_structure": "a calculated one from the Alexandria database"}, "values": {"electron_mass_mₑ": 10, "electron_masses_by_direction_mₑ": {"along b": 5.3, "along a": 9.6, "normal to the ab plane": "over 50"}, "electron_density_of_states_mass_mₑ": 14, "effective_density_of_conduction_states_at_300_K_per_cm3": 1.4e+21, "distance_to_the_next_conduction_band_of_its_spin_eV": 0.0, "hole_mass_mₑ": "over 50", "hole_masses_by_direction_mₑ": {"along a": "over 50", "along b": "over 50", "normal to the ab plane": "over 50"}, "hole_density_of_states_mass_mₑ": 24, "effective_density_of_valence_states_at_300_K_per_cm3": 2.9e+21, "distance_to_the_next_valence_band_of_its_spin_eV": 0.53}, "ground_state": {"method": "r²SCAN+rVV10", "program": "dft", "energy_above_hull_meV_per_atom": 0, "magnetic_order": "antiferromagnetic"}, "notes_on_the_results": {"notes": ["Electrons: 5.27 mₑ along b, 9.56 along a and 940 normal to the ab plane, with a harmonic mean of 10.2. Their density-of-states mass, with all bands and valleys, is 14.4 mₑ. At the edge's own wavevector, the next band of its spin lies 0.05 eV higher. Among the states within 0.1 eV of the edge, that vertical distance falls to zero.", "Holes: 1400 mₑ along a, 2200 along b and 18000 normal to the ab plane, with a harmonic mean of 2500. Their density-of-states mass, with all bands and valleys, is 23.7 mₑ. At the edge's own wavevector, the next band of its spin lies 0.81 eV lower. Among the states within 0.1 eV of the edge, that vertical distance falls to about 0.53 eV.", "The gap of these bands, 1.51 eV, is well under HSE06's, 2.87, so their edges may be other states than the real ones, or have other shapes.", "The magnetic cell is twice as large as the crystal's primitive cell. That folds the bands, so the next band can be the same one, brought from another wavevector."], "on_the_method": {"known_error": "We have no test on magnets or on bands as narrow as its electrons' and holes', whose masses depend strongly on the functional, and whose real carriers often hop as small polarons."}}, "run_times": {"this_property": ["r²SCAN+rVV10 single point with band energies, 5 runs (24 atoms, 80 k-points, spin-polarised): from 78 s to 2.0 min (both of those: bands at 320 k-points) on 16 vCPUs, summing to 8.4 min.", "BoltzTraP2, band interpolation and Boltzmann transport (24 atoms, 20 bands, 297 irreducible k-points): 6 s on 4 vCPUs (AMD EPYC).", "Together these used 2.3 vCPU-hours."]}}